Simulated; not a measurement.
{"formula": "CoNiRh2", "space_group": "P4/mmm", "property": "magnetic ground state among collinear orders", "method": {"name": "r²SCAN", "program": "dft", "known_error": "On metals of V to Ni other than oxides and halides in our tests, it told rightly whether a magnet has a net moment or is an antiferromagnet in 82 of 96, made strong magnets' net moments 14% too large on average, and gave moments to 13 of 22 that have no magnetic order. Its competing phases and elements may have used any of our builds. Put on one zero, their energies agreed within 0.13 meV per atom in nine of ten, but about one magnetic run in fifty ended in another state."}, "notes": ["The moments are spins alone, and a site's is that within a sphere whose radius is about 0.4 of its atom's shortest bond.", "Moments that are too large can reverse the polarisation's sign, as they do in iron.", "r²SCAN puts the magnetic metals Cr, Fe and Co too low in energy beside many of their compounds, so one that has been made can seem unstable, most of all where that element is among its competing phases.", "In our tests r²SCAN made most magnetic metals' net moments too large, a few by over half. A weak moment can be several times too large, and even a large one may not be real."], "caution": "Some of these results are doubtful; see the notes after them.", "values": {"magnetic_order": "ferromagnetic", "kind_of_order_is_decided_in_this_method": true, "net_moment_μB_per_formula_unit": 4.88, "magnetisation_T": 1.13, "site_moments_μB": {"Co": 2.27, "Ni": 0.94, "Rh": 0.95}, "spin_polarisation_at_fermi_level_percent": -40, "list_of_orders": [{"order": "parallel spins", "energy_meV_per_magnetic_atom": 0}, {"order": "spins opposed in none of the Co–Ni pairs at 2.68 Å, all of the Co–Co pairs at 3.50 Å and none at 3.79 Å (no moment on Rh)", "energy_meV_per_magnetic_atom": 116}, {"order": "spins opposed in all of the Co–Ni pairs at 2.68 Å, all of the Co–Co pairs at 3.50 Å and none at 3.79 Å (0.5 μB on Ni and no moment on Rh)", "energy_meV_per_magnetic_atom": 128}]}, "structure": {"cell": {"a": 3.79, "c": 3.507}, "sites": [["Co", "1a", 0, 0, 0], ["Ni", "1c", 0.5, 0.5, 0], ["Rh", "2e", 0, 0.5, 0.5]], "relaxed_in": "r²SCAN", "starting_structure": "a calculated one from the Alexandria database"}, "ground_state": {"method": "r²SCAN", "program": "dft", "energy_above_hull_meV_per_atom": 16}, "notes_on_the_results": {"notes": ["By their coarse meshes of k-points, the list's energies can be several meV off.", "The polarisation is averaged over about 0.1 eV, and is negative since it favours the minority spin.", "This is the lowest state found from 12 collinear starts. The list's distances and energies, per Co or Ni atom, are from rougher runs with fewer k-points, on the structure relaxed from parallel spins. With the two compared states relaxed and with the full k-points, the best other state lies 112 meV per Co or Ni atom higher. The list leaves out further states, from +133 up.", "The ground state leaves out spin–orbit coupling, which is strong on Rh, and can change or remove the moments, and with them the order and any gap."]}}